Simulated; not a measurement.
{"formula": "Mg3MoN3", "space_group": "Cmcm", "property": "lattice thermal conductivity", "of": {"temperature_K": 600}, "method": {"name": "the phonons' Boltzmann equation with three-phonon, four-phonon and isotope scattering but none by spins, and wave-like tunnelling between branches, on forces from r²SCAN", "program": "The DFT code, phono3py 4.13 and FourPhonon 1.3, with our own scripts for the force constants", "known_error": "In our test of r²SCAN near 300 K on 44 crystals that are bonded in three dimensions, it lay typically 13% above single crystals' measured values and 50% above polycrystals', and one in ten was off by a factor of 2. None of those was a metal or a magnet, or held hydrogen."}, "notes": ["The crystal is taken as perfectly ordered, and any mixing of its elements on one kind of site, as in a solid solution, would usually lower the conductivity, and greatly if their masses differ widely.", "The conductivity is a mean over directions, for the perfect lattice as it is at 0 K, whether or not that survives to this temperature.", "The force constants were fitted to the forces in 100 randomly displaced supercells, without the long-range forces of Born charges, for which the crystal's gap in r²SCAN is too narrow.", "The forces are those of the antiferromagnetic state that was calculated, at 0 K. Heat that the spins carry is left out, and so is their scattering of phonons. That scattering would lower the lattice's part, above all where the spins are disordered. In our test at 300 K, MnF₂, MnO and MnTe, and NiO and Fe₂O₃ with a U, came out at 0.7 to 1.4 times their measured conductivities, but Cr₂O₃ at 3.4 times.", "The strongest bonds set the cubic forces' share, which says little of a loosely held atom.", "The carriers' medians are weighted by the heat that each mode carries, and that of the free path needn't be the product of the other two. These medians follow whichever modes still carry the heat, so more scattering can raise them.", "Branches are counted from the lowest at each wavevector.", "The phonons' mesh has 550 wavevectors, and a listed mode's share of the heat is that of all its equivalent wavevectors together. The modes nearest Γ also stand for the longer waves that the mesh misses, so their shares, and those of the lowest frequencies, depend on the mesh.", "Tunnelling between branches is in the conductivity, and is left out of the shares of the heat and of the medians.", "The grains' walls are taken to scatter every phonon. The values by axis within one grain have the bulk crystal's tunnelling.", "An element's sites are numbered in the order in which the structure lists them.", "The heat capacity and the diffusivity too are the vibrations' alone.", "Wavevectors q are in the reciprocal axes of the conventional cell.", "The remaining notes are on the crystal's structure and ground state.", "r²SCAN can choose the wrong magnetic order, or give one to a crystal that really has none."], "caution": "The crystal's structure or ground state is in some doubt; see the notes after the results.", "values": {"conductivity_W_per_m_K": 4.6, "conductivity_by_axis_W_per_m_K": {"a": 4.7, "b": 4.1, "c": 4.9}, "isotopically_pure_conductivity_W_per_m_K": 4.6, "conductivity_in_100_nm_grains_W_per_m_K": 3.4, "conductivity_by_axis_within_one_100_nm_grain_W_per_m_K": {"a": 3.6, "b": 2.9, "c": 3.5}, "frequency_below_which_heat_is_carried_in_100_nm_grains_cm-1": {"50%": 98, "90%": 321}, "percent_of_heat_by_the_lowest_three_branches_in_100_nm_grains": 69, "lattice_thermal_diffusivity_mm2_per_s": 1.4, "isochoric_heat_capacity_MJ_per_m3_K": 3.22, "heat_carriers": {"median_free_path_nm": 18, "median_speed_km_per_s": 4.1, "median_lifetime_ps": 4.2, "percent_of_heat_capacity_that_carries_half_the_heat": 0.56}, "frequency_below_which_heat_is_carried_cm-1": {"50%": 78, "90%": 250}, "percent_of_heat_by_frequency_cm-1": {"0 to 50": 31, "50 to 100": 34, "100 to 150": 17, "150 to 200": 6, "200 to 250": 3, "250 to 300": 2, "300 to 350": 2, "350 to 400": 1, "400 to 450": 1, "over 450": 4}, "percent_of_heat_by_branch": {"1": 21, "2": 40, "3": 17, "4": 3, "5": 2, "6": 2, "7 to 42": 15}, "modes_that_carry_the_most_heat": [{"branch": 1, "at": "q = (0, 0, 1/11)", "equivalent_wavevectors": 2, "frequency_cm-1": 29, "speed_km_per_s": 4.2, "lifetime_ps": 75, "percent_of_heat": 4.9}, {"branch": 2, "at": "q = (0, 0, 1/11)", "equivalent_wavevectors": 2, "frequency_cm-1": 30, "speed_km_per_s": 4.3, "lifetime_ps": 60, "percent_of_heat": 4.1}, {"branch": 2, "at": "q = (1/5, 0, 0)", "equivalent_wavevectors": 2, "frequency_cm-1": 43, "speed_km_per_s": 5.3, "lifetime_ps": 29, "percent_of_heat": 3.8}, {"branch": 2, "at": "q = (1/5, 0, 1/11)", "equivalent_wavevectors": 4, "frequency_cm-1": 52, "speed_km_per_s": 4.9, "lifetime_ps": 22, "percent_of_heat": 3.8}, {"branch": 3, "at": "q = (0, 1/5, 0)", "equivalent_wavevectors": 2, "frequency_cm-1": 39, "speed_km_per_s": 5.2, "lifetime_ps": 33, "percent_of_heat": 3.7}, {"branch": 2, "at": "q = (0, 1/5, 1/11)", "equivalent_wavevectors": 4, "frequency_cm-1": 49, "speed_km_per_s": 4.9, "lifetime_ps": 20, "percent_of_heat": 3.4}, {"branch": 2, "at": "q = (0, 1/5, 0)", "equivalent_wavevectors": 2, "frequency_cm-1": 31, "speed_km_per_s": 4.1, "lifetime_ps": 46, "percent_of_heat": 3.2}, {"branch": 2, "at": "q = (1/5, 1/5, 0)", "equivalent_wavevectors": 4, "frequency_cm-1": 46, "speed_km_per_s": 4.0, "lifetime_ps": 20, "percent_of_heat": 2.4}], "heat_capacity_weighted_anharmonic_linewidth_percent_of_frequency": 3.9, "cubic_forces_at_classical_thermal_displacements_percent_of_harmonic": 22, "four_phonon_percent_of_heat_carrying_phonons_scattering": 10, "tunnelling_percent_of_conductivity": 12}, "structure": {"cell": {"a": 8.281, "b": 9.067, "c": 4.449}, "sites": [["Mg", "4c", 0, 0.1077, 0.25], ["Mg", "8g", 0.24, 0.3799, 0.25], ["Mo", "4c", 0, 0.6603, 0.25], ["N", "4c", 0, 0.8719, 0.25], ["N", "8g", 0.2275, 0.6198, 0.25]], "relaxed_in": "r²SCAN", "starting_structure": "a guess, made by putting other elements into a known structure and scaling its cell"}, "ground_state": {"method": "r²SCAN", "program": "dft", "energy_above_hull_meV_per_atom": 217, "magnetic_order": "antiferromagnetic"}, "notes_on_the_results": {"notes": ["The conductivity would be 12% higher without four-phonon scattering, and 1% lower in the relaxation-time approximation.", "Our own correction for the longest sound waves, which phono3py's mesh samples poorly, gives 14% of the conductivity.", "Tunnelling isn't calculated again for the mean values without four-phonon scattering, with one isotope of each element and in grains, but is held at 0.53 W/(m K).", "By the fitted force constants, the lowest optical mode at Γ is 126 cm⁻¹, moving the atoms mostly along b, with 83% of its kinetic energy on Mo; and the lowest mode of the waves that double the cell, at q = (1/2, 1/2, 0), is 55 cm⁻¹, moving the atoms mostly along b, with 54% of its kinetic energy on Mo, 31% on Mg (20% on Mg2 and 11% on Mg1) and 15% on N.", "A separate calculation of its harmonic spectrum, by frozen waves, found no imaginary mode at its own wavevectors.", "The remaining notes are on the crystal's structure and ground state.", "Calculated moments can open a gap as narrow as this crystal's in one that is really a metal, as r²SCAN's do in TaSe₂, though a real gap may also be wider."]}, "run_times": {"this_property": ["Drawing of randomly displaced supercells: 2 s on 4 vCPUs (AMD EPYC).", "r²SCAN single point, 104 runs (spin-polarised): from 46 s (42 atoms, 36 k-points) to 3.8 min (70 atoms, 72 k-points) on 16 vCPUs (AMD EPYC), summing to 2.5 h.", "phono3py and FourPhonon, phonon Boltzmann transport with three-phonon scattering and randomly sampled four-phonon processes, after a fit of force constants to given forces (14 atoms, 550 three-phonon q-points): 4.7 min on 16 vCPUs (AMD EPYC).", "Together these used 41 vCPU-hours."]}}